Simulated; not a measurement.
{"formula": "TmCrTeO6", "space_group": "P-31c", "property": "orbital make-up of the electronic states", "method": {"name": "r²SCAN+U (U = 1 eV on Cr), with Löwdin's projections of the states", "program": "our DFT code", "known_error": "In our tests on eleven compounds of Cr to Ni, VASP's U, which acts on other orbitals than our DFT code's, gave the d states 1 to 9 points more of the valence edge, in one made the lowest empty state another band's, and moved the d states' centre up by up to 0.4 eV and the anion's p down by up to 0.6 in the five where those were compared, while another choice of orbitals often changes a share by 10 to 60% of itself."}, "notes": ["Our DFT code projects the states on free atoms' orbitals, made orthogonal by Löwdin's method, and our own script averages over energy, so counts and shares are approximate.", "A shell's centre is the mean energy of the middle 80% of its filled states, over all its element's atoms, and its marks are the means around their 10% and 90% points. Its count includes its share of the bonds, so a formally empty shell has one too.", "What a shell has below the lowest energy that is counted, as in the 2s bands of N, O and F, is left out, so its count can be short.", "Energies are from the valence-band top, and states are counted down to −12 eV, or −17 for Te 5s. A shell may have gaps between its marks, so its centre is a mean and needn't be a level. Weight in a distant band can pull a mark far out, and the centre too.", "The U lowers the filled states of the shell that it acts on and raises the empty ones, so these figures depend on its size.", "The shares of the highest filled and the lowest empty state are means over any states that are degenerate with them. Those within 0.3 eV can differ, since a flatter band nearby can outweigh that state.", "The rest of the states lies in shells that aren't named, such as most elements' outer s, or in no orbital, as between the atoms. Most metals' empty p shells aren't projected on, so their neighbours' counts and shares take in part of that weight.", "The d shell of Tm is wide enough to take in part of the neighbours' states, so its weight in the filled states can be too high.", "These states are calculated without spin–orbit coupling, which would split Te 5p.", "The remaining notes are on the crystal's structure and ground state.", "Tm is calculated as trivalent, with its 4f electrons held in the core, so their moment and levels are left out. Its PAW file is pslibrary's, regenerated with an added f projector that was set by agreement with VASP.", "Tm's empty 4f level may really lie below the conduction band, and narrow the gap.", "In our tests on oxides, the gap in r²SCAN with a U missed measured ones by 0.5 eV on average, and was about as often too wide as too narrow.", "The ground state's values with spin–orbit coupling are our DFT code's without it, plus the changes that VASP finds in r²SCAN+U, since our DFT code can't add it with our PAW files that hold 4f electrons in the core.", "r²SCAN+U can choose the wrong magnetic order, or give one to a crystal that really has none."], "caution": "The crystal's structure or ground state is in some doubt; see the notes after the results.", "structure": {"cell": {"a": 5.102, "c": 9.535}, "sites": [["Tm", "2b", 0, 0, 0], ["Cr", "2c", "1/3", "2/3", 0.25], ["Te", "2d", "2/3", "1/3", 0.25], ["O", "12i", 0.009, 0.3621, 0.6384]], "relaxed_in": "r²SCAN+U (U = 1 eV on Cr)", "starting_structure": "a calculated one from the Materials Project"}, "values": {"filled_shells": {"Tm 5d": {"electrons_per_atom": 1.1, "centre_eV": -3.92, "lower_mark_eV": -6.6, "upper_mark_eV": -1.8}, "Cr 3d": {"electrons_per_atom": 4.1, "centre_eV": -1.98, "lower_mark_eV": -5.2, "upper_mark_eV": -0.2}, "Te 5s": {"electrons_per_atom": 0.7, "centre_eV": -10.01, "lower_mark_eV": -10.1, "upper_mark_eV": -7.7}, "Te 5p": {"electrons_per_atom": 1.2, "centre_eV": -6.2, "lower_mark_eV": -6.6, "upper_mark_eV": -4.5}, "O 2p": {"electrons_per_atom": 5.0, "centre_eV": -3.28, "lower_mark_eV": -6.1, "upper_mark_eV": -1.4}}, "shares_within_0.3_eV_of_the_valence_band_top_percent": {"Cr 3d": 57, "O 2p": 39, "Tm 5d": 1, "Te 5p": 1, "Te 5s": 1, "the rest": 2}, "shares_within_0.3_eV_of_the_conduction_band_bottom_percent": {"O 2p": 31, "Te 5s": 27, "Cr 3d": 22, "Tm 5d": 11, "the rest": 9}, "shares_of_the_highest_filled_state_percent": {"Cr 3d": 52, "O 2p": 45, "Tm 5d": 1, "the rest": 2}, "shares_of_the_lowest_empty_state_percent": {"O 2p": 30, "Te 5s": 24, "Cr 3d": 10, "the rest": 36}}, "ground_state": {"method": "r²SCAN+U", "program": "our DFT code", "energy_above_hull_meV_per_atom": 0, "magnetic_order_without_4f_moments": "antiferromagnetic"}, "notes_on_the_results": {"notes": ["The remaining notes are on the crystal's structure and ground state.", "Learned potentials relaxed some other structures of this formula and put them higher, and DFT didn't calculate them, so one may still be lower."]}, "run_times": {"this_property": ["Our DFT code, r²SCAN+U single point with density of states (36 atoms, 45 k-points, 462-point k-mesh for the density of states, spin-polarised): 3.1 min on 16 vCPUs (AMD EPYC)."]}}